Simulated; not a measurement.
{"material": "amorphous Sb₄₇S₃₇Te₁₆", "family": "selector and phase-change alloys", "design": {"base": "Sb", "second": "S", "second_percent": 37, "third": "Te", "third_percent": 16, "fourth": null, "fourth_percent": 0}, "nominal_atomic_percent": {"S": 37.0, "Sb": 47.0, "Te": 16.0}, "method": "One cell of this glass, which learned potentials quenched from the melt and DFT then relaxed. One cell's values scatter about the glass's. The melts were cooled under a load, which was chosen to bring six trial glasses near their measured densities. So fast a quench leaves more disorder than a real glass has, and the composition may really crystallise or unmix. VASP then calculated the cells in r²SCAN+rVV10 at one k-point, without spin. A cell counts as relaxed if no force is over 0.15 eV/Å. A learned potential proposes how the ions follow a strain or a field, and directions in which it slides are pinned. That can leave one cell's modulus a fifth too high. The moduli are Voigt's averages, an upper bound. Neighbours are counted within 0.4 Å of the sum of their covalent radii but not across four-membered rings, and their means are over the atoms. The mean bond length averages each kind of bond's median. The formation energy is from the elements' crystals and molecules, whose runs had their own cutoff and k-meshes, with no correction. The electrons' responses are plain r²SCAN's. The spectrum is of independent electrons on a finer mesh, with the empty bands raised by HSE06's shift. Tauc's line is fitted where α is 100,000 to 400,000 per cm. The index is at 1550 nm, from that spectrum alone. The index leaves out the defects' absorption, below the Tauc gap or under 0.25 eV in r²SCAN. A nearly gapless cell's index can be a fifth from the others'.", "check_against_measurements": {"summary": "Against measurements on chalcogenide films and glasses, this method's mean error, and its root-mean-square error in a change, were: density 3% low and 4% (32 cases, and 1 with no value); Young's modulus 14% low and 20% (32 cases); index 7% high and 11% (18 cases); dielectric constant κ 4% high and 24% (8 cases, and 2 with no value); Tauc gap 22% low and 29% (27 cases). Over amorphous materials of all sorts, they were 1% high and 2% for 50 bond lengths, and 1% high and 13% for 53 coordination numbers. Between like materials the Tauc gap did no better than predicting no change. There were too few cases to judge dielectric constant κ. No formation energy or thermal conductivity was compared.", "properties": {"density": {"bar": "met", "least_change_taken_as_resolved": "10%"}, "Young's modulus": {"bar": "missed, with an error in a change of 20%, against a bar of 13% and 44% for predicting no change", "least_change_taken_as_resolved": "22%"}, "refractive index": {"bar": "missed, with an error in a change of 11%, against a bar of 3.5% and 22% for predicting no change", "least_change_taken_as_resolved": "13%"}, "mean bond length": {"bar": "missed, with an error in a change of 2.7% among films, against a bar of 2% and 22% for predicting no change", "least_change_taken_as_resolved": "4%"}, "mean coordination number": {"bar": "missed, with an error in a change of 13% (15% among films), against a bar of 10% and 69% for predicting no change", "least_change_taken_as_resolved": "17%"}}, "failed": {"Tauc gap, between like materials": "an error in a change of 29%, against a bar of 9% and 24% for predicting no change"}}, "atoms_in_the_cell": {"S": 36, "Sb": 46, "Te": 16}, "density_g_per_cm3": 4.943, "youngs_modulus_gpa": 21.599, "mean_coordination": 2.51, "mean_bond_length_angstrom": 2.659, "formation_energy_ev_per_atom": -0.106, "bulk_modulus_gpa": 18.563, "shear_modulus_gpa": 8.269, "failures": [], "structure_from_the_learned_potential": {"cubic_cell_side_angstrom": 14.265, "positions_angstrom": {"S": [[10.5, 11.399, 5.692], [2.889, 3.088, 9.769], [12.902, 4.149, 13.31], [9.71, 0.566, 7.094], [9.501, 3.452, 1.498], [6.558, 9.0, 9.478], [7.554, 11.683, 13.239], [3.011, 11.011, 8.765], [4.354, 10.817, 11.779], [7.977, 11.17, 2.655], [12.036, 9.918, 8.697], [13.786, 7.397, 11.198], [1.182, 0.721, 13.905], [4.269, 7.133, 11.491], [3.935, 3.922, 12.557], [13.089, 13.188, 1.249], [6.594, 1.838, 14.226], [8.269, 6.364, 5.856], [5.355, 9.164, 0.723], [1.831, 6.278, 8.618], [8.532, 0.47, 11.128], [1.882, 10.464, 0.045], [4.256, 11.384, 3.37], [5.365, 5.81, 8.024], [9.49, 14.048, 0.93], [9.052, 11.793, 8.967], [9.615, 3.957, 11.576], [7.253, 5.453, 13.972], [2.039, 13.029, 5.871], [12.409, 0.632, 11.935], [3.803, 13.995, 1.735], [1.793, 6.459, 13.89], [1.207, 6.473, 3.284], [10.695, 10.687, 0.305], [6.271, 13.972, 8.22], [13.345, 12.361, 4.681]], "Sb": [[7.207, 13.275, 1.531], [11.211, 12.17, 3.425], [10.3, 4.115, 3.73], [11.842, 5.347, 11.26], [6.075, 2.739, 11.945], [12.665, 8.362, 5.201], [13.237, 1.978, 5.769], [11.869, 9.303, 12.789], [1.444, 10.298, 2.472], [2.019, 2.248, 7.658], [1.365, 4.857, 10.569], [7.943, 9.722, 0.65], [6.833, 13.048, 10.388], [4.376, 0.934, 3.916], [4.449, 12.728, 5.455], [9.849, 12.61, 13.241], [4.635, 8.208, 8.146], [14.104, 7.91, 8.822], [11.472, 2.172, 13.624], [8.309, 5.466, 10.101], [0.37, 1.64, 11.637], [4.294, 9.027, 4.079], [9.81, 9.023, 5.534], [11.629, 11.922, 10.056], [1.585, 4.697, 6.203], [1.196, 4.889, 1.409], [12.809, 9.726, 2.668], [4.208, 6.098, 13.765], [12.907, 4.828, 6.304], [8.182, 12.929, 6.937], [7.067, 6.42, 3.703], [6.996, 3.749, 1.516], [9.793, 1.701, 9.342], [4.674, 5.033, 5.823], [7.818, 4.007, 5.293], [13.015, 5.936, 3.642], [1.036, 13.815, 9.661], [1.755, 9.566, 10.396], [3.61, 1.549, 0.142], [9.71, 8.996, 8.501], [4.228, 11.247, 14.227], [13.443, 1.358, 1.386], [1.169, 11.103, 7.16], [0.697, 13.062, 2.947], [9.708, 5.858, 14.21], [5.909, 8.89, 11.868]], "Te": [[9.449, 7.353, 2.395], [10.517, 6.163, 8.46], [7.282, 0.665, 3.884], [1.933, 8.768, 5.713], [3.76, 3.906, 2.151], [1.261, 2.516, 4.203], [13.292, 3.597, 9.444], [7.572, 3.227, 8.552], [11.313, 1.437, 3.737], [12.794, 13.851, 8.314], [12.729, 7.641, 0.644], [4.704, 2.34, 6.697], [6.141, 9.497, 6.14], [0.139, 11.716, 11.424], [9.448, 7.987, 12.149], [4.593, 0.346, 11.546]]}}, "structure_relaxed_by_dft": {"cubic_cell_side_angstrom": 14.35, "positions_angstrom": {"S": [[10.764, 11.565, 5.927], [2.77, 3.077, 9.764], [12.857, 4.093, 13.376], [9.839, 0.557, 7.175], [9.502, 3.44, 1.462], [6.511, 9.15, 9.564], [7.647, 11.636, 13.348], [3.008, 11.019, 8.914], [4.35, 10.88, 11.978], [8.044, 11.27, 2.746], [12.035, 9.88, 8.964], [13.855, 7.367, 11.267], [1.126, 0.895, 14.144], [4.195, 7.19, 11.458], [3.954, 3.922, 12.517], [13.214, 13.304, 1.364], [6.619, 1.82, 14.229], [8.273, 6.54, 5.771], [5.474, 9.154, 0.764], [1.792, 6.289, 8.584], [8.638, 0.409, 11.174], [1.899, 10.398, 0.133], [4.312, 11.416, 3.418], [5.56, 5.856, 8.103], [9.543, 14.098, 0.953], [9.119, 11.828, 8.979], [9.624, 3.985, 11.66], [7.247, 5.568, 14.201], [2.189, 13.112, 5.991], [12.493, 0.556, 12.092], [3.917, 14.139, 1.711], [1.754, 6.311, 13.871], [1.29, 6.491, 3.215], [10.817, 10.745, 0.386], [6.37, 13.961, 8.191], [13.569, 12.785, 4.825]], "Sb": [[7.255, 13.339, 1.594], [11.464, 12.369, 3.6], [10.611, 4.229, 3.517], [11.853, 5.343, 11.299], [6.131, 2.827, 11.956], [12.879, 8.658, 5.27], [13.275, 1.931, 5.721], [11.912, 9.327, 12.949], [1.355, 10.366, 2.546], [1.939, 2.235, 7.624], [1.284, 4.872, 10.55], [8.014, 9.784, 0.747], [6.858, 13.149, 10.424], [4.419, 0.97, 3.898], [4.579, 12.812, 5.459], [9.914, 12.624, 13.37], [4.683, 8.203, 8.198], [14.163, 7.955, 8.886], [11.422, 2.107, 13.699], [8.258, 5.431, 10.14], [0.324, 1.647, 11.803], [4.339, 9.076, 4.225], [9.971, 9.244, 5.571], [11.535, 12.032, 10.109], [1.57, 4.696, 6.181], [1.15, 4.823, 1.387], [12.849, 9.845, 2.634], [4.18, 6.087, 13.731], [12.983, 4.806, 6.291], [8.348, 12.989, 6.914], [7.221, 6.637, 3.552], [6.98, 3.669, 1.495], [9.839, 1.717, 9.416], [4.89, 5.026, 5.883], [7.884, 4.221, 5.086], [13.217, 6.21, 3.731], [0.908, 13.826, 9.821], [1.684, 9.588, 10.495], [3.633, 1.593, 0.087], [9.756, 8.959, 8.513], [4.239, 11.211, 0.099], [13.373, 1.434, 1.461], [1.214, 11.217, 7.25], [0.795, 13.223, 2.976], [9.737, 5.792, 14.235], [5.865, 8.903, 11.927]], "Te": [[9.72, 7.316, 2.368], [10.451, 6.131, 8.457], [7.356, 0.797, 3.811], [1.924, 8.857, 5.792], [3.8, 3.93, 2.034], [1.202, 2.478, 4.146], [13.278, 3.586, 9.498], [7.59, 3.17, 8.581], [11.266, 1.424, 3.724], [12.814, 13.876, 8.366], [12.885, 7.63, 0.648], [4.666, 2.345, 6.78], [6.229, 9.583, 6.197], [14.34, 11.728, 11.502], [9.471, 8.026, 12.288], [4.659, 0.466, 11.452]]}}, "run_times": ["melt and quench on a learned NEP in LAMMPS, and an anneal on PET-MAD-S 1.6, 6 runs (98 to 102 atoms): 748 to 1,058 s each on 4 vCPUs (AMD EPYC, Intel Xeon).", "r²SCAN+rVV10 relaxation in VASP, 6 runs (98 to 102 atoms): 539 to 2,358 s each on 16 vCPUs (AMD EPYC, Intel Xeon).", "r²SCAN response to a field in VASP, with no result: 7,113 s on 16 vCPUs (AMD EPYC).", "r²SCAN+rVV10 elastic constants in VASP, 6 runs (98 to 102 atoms): 625 to 1,442 s each on 16 vCPUs (AMD EPYC, Intel Xeon).", "HSE06 levels in VASP, 4 runs (98 to 102 atoms): 174 to 241 s each on 16 vCPUs (AMD EPYC, Intel Xeon).", "r²SCAN optical spectrum in VASP, 4 runs (98 to 102 atoms): 667 to 800 s each on 16 vCPUs (AMD EPYC, Intel Xeon).", "r²SCAN response to a field in VASP, 3 runs (98 to 102 atoms): 2,632 to 14,976 s each on 16 vCPUs (AMD EPYC, Intel Xeon).", "r²SCAN+rVV10 force constants in VASP (102 atoms): 779 s on 16 vCPUs (AMD EPYC)."]}